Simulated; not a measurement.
{"formula": "Na3CeSn2S6", "space_group": "C2/m", "property": "Bader charges", "method": {"name": "r²SCAN, with Bader's analysis of the density", "program": "our DFT code", "known_error": "In our tests on over 100 crystals, our DFT code's and VASP's mean charges of an element differed by 0.01 e in the median, and by about 0.3 e at most, in perchlorates, where our DFT code's match a calculation with all the electrons."}, "notes": ["A Bader charge is not an oxidation state: in a salt it's usually smaller, and in an alloy it also counts how the atoms share the space.", "Our own script averages the atoms' charges, and gives any maximum of the density on a bond between two like atoms of a non-metal or metalloid to those atoms.", "Electrons between the atoms, as in an electride, count as an atom's unless the density has a maximum there.", "The values leave out spin–orbit coupling.", "The remaining notes are on the crystal's structure and ground state.", "r²SCAN leaves the 4f electron of trivalent Ce at the Fermi level, which can make an insulator a metal. A partly filled 4f shell has several states in r²SCAN, and a calculation can end in one that is up to 0.1 eV per atom above the lowest."], "caution": "The crystal's structure or ground state is in some doubt; see the notes after the results.", "structure": {"cell": {"a": 6.986, "b": 12.094, "c": 6.982, "beta": 109.44}, "sites": [["Na", "2a", 0, 0, 0], ["Na", "4g", 0, 0.3292, 0], ["Ce", "2d", 0, 0.5, 0.5], ["Sn", "4h", 0, 0.166, 0.5], ["S", "4i", 0.2455, 0, 0.7295], ["S", "8j", 0.2416, 0.3345, 0.7291]], "relaxed_in": "r²SCAN", "starting_structure": "a calculated one from the Alexandria database"}, "values": {"mean_charges_e": {"Na": 0.86, "Ce": 1.93, "Sn": 1.26, "S": -1.17}, "mean_basin_volumes_Å3": {"Na": 9.6, "Ce": 18.9, "Sn": 19.5, "S": 31.9}}, "ground_state": {"method": "r²SCAN", "program": "our DFT code", "energy_above_hull_meV_per_atom": 69, "magnetic_order": "ferromagnetic", "kind_of_order_is_decided_in_this_method": false}, "notes_on_the_results": {"notes": ["The remaining notes are on the crystal's structure and ground state.", "The magnetic order is undecided, since the lowest states are too close to rank with confidence. DFT often gives a metal weak moments that the real one lacks, so this one's may not be real."]}, "run_times": {"this_property": ["Our DFT code, r²SCAN single point with Bader charges (12 atoms, 288 k-points, spin-polarised): 88 s on 16 vCPUs (Intel Xeon)."]}}